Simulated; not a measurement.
{"formula": "La2Pt4Zn3In", "space_group": "P-4m2", "property": "electric field gradients and quadrupole couplings", "method": {"name": "r²SCAN", "program": "dft", "known_error": "These runs use's own PAW data, which differ from the ground state's."}, "notes": ["The gradients are for atoms at rest. Vzz is the tensor's principal value of largest size. A coupling is the size of eQVzz/h, for the isotope's tabulated quadrupole moment Q (Stone, IAEA, INDC(NDS)-0833, 2021). A site's number counts its element's sites in the structure's order.", "Spin–orbit coupling is left out, which can move the gradients at and beside Pt and In. In our tests it moved some heavy elements' by next to nothing, and Bi's in Bi₂Se₃ by over half."], "caution": "Some of these results are doubtful; see the notes after them.", "values": {"sites": {"La": {"Vzz_1e21_V_per_m2": 4.5, "asymmetry": 0.37, "isotope": "139La", "quadrupole_coupling_size_MHz": 22.4, "highest_NQR_line_MHz": 4.74}, "Pt1": {"Vzz_1e21_V_per_m2": 19.0, "asymmetry": 0.0, "Vzz_axis": "along c"}, "Pt2": {"Vzz_1e21_V_per_m2": 17.7, "asymmetry": 0.0, "Vzz_axis": "along c"}, "Pt3": {"Vzz_1e21_V_per_m2": -16.3, "asymmetry": 0.61, "Vzz_axis": "along c (towards a neighbouring Zn)"}, "Zn1": {"Vzz_1e21_V_per_m2": -0.85, "asymmetry": 0.0, "isotope": "67Zn", "quadrupole_coupling_size_MHz": 2.5, "highest_NQR_line_MHz": 0.751}, "Zn2": {"Vzz_1e21_V_per_m2": -5.48, "asymmetry": 0.02, "isotope": "67Zn", "quadrupole_coupling_size_MHz": 16.2, "highest_NQR_line_MHz": 4.85}, "In": {"Vzz_1e21_V_per_m2": -6.4, "asymmetry": 0.0, "isotope": "115In", "quadrupole_coupling_size_MHz": 120, "highest_NQR_line_MHz": 19.9}}}, "structure": {"cell": {"a": 4.247, "c": 11.074}, "sites": [["La", "2g", 0, 0.5, 0.2375], ["Pt", "1a", 0, 0, 0], ["Pt", "1b", 0.5, 0.5, 0], ["Pt", "2g", 0, 0.5, 0.6496], ["Zn", "1c", 0.5, 0.5, 0.5], ["Zn", "2g", 0, 0.5, 0.8753], ["In", "1d", 0, 0, 0.5]], "relaxed_in": "r²SCAN", "starting_structure": "a calculated one from the Alexandria database"}, "ground_state": {"method": "r²SCAN", "program": "dft", "energy_above_hull_meV_per_atom": 41, "magnetic_order": "none"}, "notes_on_the_results": {"notes": ["By Löwdin's projections in the DFT code, Pt1's d orbitals hold 9.20 electrons, and dxy + dx²−y² − (dxz + dyz)/2 − dz² is −0.04, with z along the axis of Vzz; Pt2's d orbitals hold 9.20 electrons, and dxy + dx²−y² − (dxz + dyz)/2 − dz² is −0.04, with z along the axis of Vzz; Pt3's d orbitals hold 9.17 electrons, and dxy + dx²−y² − (dxz + dyz)/2 − dz² is 0.00, with z along the axis of Vzz. These counts move charge from anions to cations, so they compare only between sites with like neighbours, and to about 0.03 electron. A positive imbalance makes Vzz more positive, but uneven p orbitals, which aren't counted, often outweigh it.", "The gradient at Pt1, Pt2 and Pt3 is what is left of large parts that cancel.", "At La, Zn1, Zn2 and In, a coarser mesh of k-points may change the gradient by up to a quarter, or by 0.04 × 10²¹ V/m² where it is small.", "We haven't compared a gradient at Pt1, Pt2 and Pt3 with measurement, so the known error doesn't cover it."]}, "run_times": {"this_property": ["r²SCAN single point with electric field gradients (10 atoms, 1,960 k-points): 2.9 min on 4 vCPUs (Intel Xeon).", "r²SCAN single point with electric field gradients on a coarser k-mesh as a check (10 atoms, 968 k-points): 94 s on 4 vCPUs (Intel Xeon).", "r²SCAN single point (10 atoms, 432 k-points): 46 s on 4 vCPUs (AMD EPYC).", "Together these used 21 vCPU-minutes."]}}